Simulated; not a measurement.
{"step": "Ir(PF3)2* → Ir(PF3)* + PF3*", "face": "Ir(111)", "about": "Part of a network of reactions for the thermal atomic layer deposition of Ir on itself. The slab was cut from the crystal at rev-vdW-DF2's lattice (a = 3.859 Å), and is 11.1 Å thick, with its lowest 67% of atoms held. In rev-vdW-DF2's tests of this slab with Cl, CO and an adatom, a finer k-mesh than the energies' moved an energy of adsorption by up to 0.02 eV (1.0%), a wider cell (where the site was the same) by 0.05 eV (2.3%), and more held layers by 0.06 eV (2.9%), where the percentages are of those energies' mean size.", "method": "Plane-wave PAW DFT in our DFT code. rev-vdW-DF2 made the structures and vibrations, from starts that learned potentials proposed, and r²SCAN+rVV10, optB88-vdW and RPBE are single points on those structures. optB88-vdW is close kin to rev-vdW-DF2, so their agreement shows little, and RPBE has no dispersion, so it binds large fragments too weakly. A star marks what is adsorbed. Each fragment is alone in its cell on a clean face, where a film that grows is crowded and rough. Energies are electronic, with no zero-point energy unless they say so. The slab is Ir96, with its lowest 64 atoms held, in a cell of 1.03 nm² by 30 Å, with a dipole correction. Its k-mesh is 2×2 shifted for structures and 3×3 shifted for energies, which are extrapolated from a Gaussian smearing of 0.2 eV. Each energy had a search for lower electronic states. rev-vdW-DF2's also tested for a magnet, and the other methods have spin only where it found one. Wavenumbers are with the slab held still, so by the reduced mass the stretch of a bond to one of its atoms is too low, by up to about half where that atom is much the lighter. Reactants and products are each at their lowest found, and apart, from runs that aren't among those timed here. Atoms count as bonded within 1.22 times the sum of their covalent radii plus 0.1 Å, and hollows of different stacking aren't told apart.", "search": "The learned potential PET-MAD began 18 scans and 40 guesses with the bonds half made, and refined the lowest, which it also tried at 24 other places. Another learned potential climbed from 32 copies of the lowest tops. DFT tried 4 of the lowest paths, and a lower one may exist. Moves between sites and conformers are taken to be faster than the step. One calculator jumped between all these structures, which is the likely cause of any warning on its trajectory's energy.", "known_errors": ["Against 15 barriers of small molecules on Ru, Rh, Ir and NiAl, derived from measurements (three are those of functionals that match molecular beams, one of them RPBE), the mean absolute error was 0.41 eV (46% of the mean size) in rev-vdW-DF2, 0.50 (55%) in r²SCAN+rVV10, 0.35 (39%) in optB88-vdW and 0.16 (18%) in RPBE. On average rev-vdW-DF2 put the 7 from the gas 0.56 eV (77%) too low, the 5 splittings on the surface 0.29 eV (31%) too low and the 3 recombinations 0.28 eV (22%) too high. In rev-vdW-DF2, 29 differences between them of over 0.2 eV (0.87 on average) were 58% off, and 86% had the right sign. So rev-vdW-DF2 missed our pass mark (0.2 eV and 25%, with differences under 50% off and 85% right in sign). RPBE met it. Trends between faces are barely tested. No measured case had a halogen, a precursor or a large ligand, or was on Mo or a silicide.", "In all 26 whole reactions that were checked against tabulated enthalpies (of metal halides, carbonyls and RuO₄), all four methods put the way from the gaseous precursor to the film too far uphill, by a mean 1.6 to 1.9 eV a molecule (47% to 57% of the mean size). Their spread doesn't show this error, and how it's shared among the steps is unknown.", "A random 162 steps were searched again on PET-MAD alone, about three times as hard and from another seed. In rev-vdW-DF2 its top was over 0.1 eV lower (about 14% of a typical barrier) in 24, and that much higher in 11. Only 10 of the lower ones were converged saddles that lead to the products, and those were at most 0.5 eV lower.", "As a test of the program alone, VASP made r²SCAN+rVV10 single points on the same structures for 1099 steps of smaller fragments without spin. Its barriers differed from our DFT code's by a mean 0.004 eV (0.6% of their mean size), and by at most 0.03."], "outcome": "The top is a saddle that was converged on DFT's forces, with a negative curvature along its mode. DFT relaxations from its two sides gave the structures before and after it. Those could stop at 0.05 eV/Å, so either may be a shelf and no true minimum.", "top_above_the_reactants_eV": {"rev-vdW-DF2": 0.47, "r²SCAN+rVV10": 0.38, "optB88-vdW": 0.49, "RPBE": 0.65, "range": "0.27 eV, 54% of their mean size (0.11 eV without RPBE)"}, "reaction_energy_eV": {"rev-vdW-DF2": 0.03, "r²SCAN+rVV10": -0.03, "optB88-vdW": 0.06, "RPBE": 0.07, "range": "0.10 eV, of values near zero (0.09 eV without RPBE)", "signs": "too near zero to tell"}, "rates": {"about": "By transition-state theory, at kT/h over the highest in free energy of the top and the two sides, with no tunnelling, diffusion or count of equivalent paths. Where two fragments meet, a constant is per site, and is to be multiplied by both coverages. The adsorbate's atoms vibrate harmonically on a rigid slab, with imaginary modes and those under 50 cm⁻¹ raised to that, which understates the entropy of what is loosely bound.", "°C": [200, 300, 400], "forward": {"rev-vdW-DF2_zero_point_change_to_the_top_eV": -0.01, "rev-vdW-DF2_prefactor_over_the_top_at_300_°C_per_s": "2.3e+12", "log10_rate_constant_per_s": {"rev-vdW-DF2": [7.5, 8.3, 8.9], "r²SCAN+rVV10": [8.4, 9.1, 9.6], "optB88-vdW": [7.3, 8.2, 8.8], "RPBE": [5.6, 6.8, 7.6], "range": [2.8, 2.3, 2.0], "range_without_RPBE": [1.1, 0.9, 0.8]}}, "backward": {"rev-vdW-DF2_zero_point_change_to_the_top_eV": -0.01, "rev-vdW-DF2_prefactor_over_the_top_at_300_°C_per_s": "1.7e+12", "log10_rate_constant_per_s": {"rev-vdW-DF2": [7.7, 8.5, 9.0], "r²SCAN+rVV10": [8.0, 8.7, 9.3], "optB88-vdW": [7.8, 8.6, 9.1], "RPBE": [6.1, 7.2, 8.0], "range": [1.9, 1.5, 1.3], "range_without_RPBE": [0.3, 0.2, 0.3]}}}, "in_rev-vdW-DF2": {"apart": {"Ir(PF3)2*": "Ir to 3 Ir", "Ir(PF3)*": "Ir to 3 Ir", "PF3*": "P to 1 Ir"}, "along_the_path": {"before": {"eV_against_the_top_on_the_structures_mesh": -0.05, "parting_Ir1–P7_Å": 2.39, "bonded": "Ir to 3 Ir; P to 1 Ir"}, "top": {"eV_against_the_top_on_the_structures_mesh": 0.0, "parting_Ir1–P7_Å": 2.87, "bonded": "Ir to 3 Ir; P to 1 Ir"}, "after": {"eV_against_the_top_on_the_structures_mesh": -0.32, "parting_Ir1–P7_Å": 3.51, "bonded": "Ir to 3 Ir; P to 1 Ir"}}, "at_the_top": {"bonds_to_the_slab_Å": {"Ir1–Ir(s)": [2.49, 2.5, 2.88], "P7–Ir(s)": [2.17]}, "own_bonds_Å": {"Ir1–P3": 2.16, "F2–P3": 1.58, "P3–F4": 1.57, "P3–F5": 1.57, "Ir1–P7": 2.87, "F6–P7": 1.58, "P7–F8": 1.58, "P7–F9": 1.58}, "bader_charge_e": 0.09, "bader_charges_e": {"Ir1": -0.09, "F2": -0.79, "P3": 2.48, "F4": -0.8, "F5": -0.8, "F6": -0.8, "P7": 2.46, "F8": -0.8, "F9": -0.8}, "work_function_eV": {"clean": 5.75, "with_it": 5.57}, "d_band_centre_of_the_bonded_atoms_when_clean_eV": -2.13, "largest_move_of_a_slab_atom_Å": 0.36, "wavenumbers_cm-1": "23 23 32 35 49 51 66 100 128 164 176 202 206 224 254 306 342 352 370 498 509 794 803 820 829 840 846", "structure_Å": "Ir1 0.00 0.00 2.01; F2 1.11 0.75 4.92; P3 1.41 0.90 3.38; F4 2.91 0.44 3.40; F5 1.64 2.46 3.36; F6 -2.71 -0.20 3.41; P7 -2.43 -1.44 2.48; F8 -1.42 -2.24 3.40; F9 -3.71 -2.26 2.92; Ir(s) -2.04 -1.19 0.36; Ir(s) 0.79 -1.29 0.02; Ir(s) -0.73 1.31 0.02"}}, "doubts": ["Some of these results are doubtful; see the notes after them."], "notes_on_the_results": {"doubts": ["On a rigid slab the saddle has no imaginary mode, so its lowest one is left out of the rates."]}, "run_times": ["a search for a fragment's poses with the learned potential PET-MAD (105 atoms): 1,134 s on 16 vCPUs (AMD EPYC).", "a search for a step's saddles with the learned potential PET-MAD (105 atoms): 2,394 s on 16 vCPUs (AMD EPYC).", "rev-vdW-DF2 search for a saddle and its ends in our DFT code, with the learned potential PET-MAD choosing the steps, 2 runs (105 atoms): 1,425 to 4,389 s each on 16 vCPUs (AMD EPYC).", "rev-vdW-DF2 relaxation of a slab in our DFT code (96 atoms): 58 s on 16 vCPUs (AMD EPYC).", "rev-vdW-DF2 single point on a slab in our DFT code, with a search for lower electronic states, 3 runs (96 to 105 atoms): 37 to 790 s each on 16 vCPUs (AMD EPYC).", "r²SCAN+rVV10 single point on a slab in our DFT code, with a search for lower electronic states, 2 runs (96 to 105 atoms): 276 to 335 s each on 16 vCPUs (AMD EPYC).", "optB88-vdW single point on a slab in our DFT code, with a search for lower electronic states, 2 runs (96 to 105 atoms): 70 to 135 s each on 16 vCPUs (AMD EPYC).", "RPBE single point on a slab in our DFT code, with a search for lower electronic states, 2 runs (96 to 105 atoms): 52 to 93 s each on 16 vCPUs (AMD EPYC).", "searches for saddles and their ends with a learned potential, and not DFT (105 atoms): 15 s on one shared H100.", "rev-vdW-DF2 force constants of an adsorbate by finite differences in our DFT code, 2 runs (105 atoms): 1,085 to 1,449 s each on 16 vCPUs (AMD EPYC)."]}